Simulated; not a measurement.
{"film": "amorphous In–Ga oxide (In:Ga = 1:2)", "defect": "one added H", "method": "Plane-wave PAW DFT in VASP 6.6.1, with the potentials In_d, Ga_d_GW, Zn, O and H, at 450 eV, in a periodic amorphous cell of about 72 metal atoms, made self-consistent at the one k-point (¼, ¼, ¼). Each run begins with a rough one in PBEsol, which in a charged cell gives a BRMIX warning, as it starts from neutral atoms. Every run is a single point at a structure that r²SCAN relaxed in our DFT code, in a cell that a learned potential had quenched. A defect's structure is a minimum from a search about one site. It needn't be the lowest there, nor its charge the stable one. The cell has one defect for about 100 O, and a uniform background cancels any charge. Its O are matched to the perfect film's by the least movement, which also names any vacant site, and a distance from the defect is from the nearest of that site and its H. The O K edge is the absorption of X-rays by one O's 1s electron, in the dipole approximation, as the mean of three polarisations. The cell is made self-consistent, without spin, with a whole 1s electron or half of one taken from that O and from the cell, in the meta-GGA r²SCAN or LAK. With that density held, the empty levels are found at four special k-points. A line's energy is its level, plus the cost in total energy of the whole hole in the same functional, plus one constant for each method, which puts crystalline ZnO's highest peak at 537.6 eV, the median of seven published spectra, which span 1.1 eV. Lines are Gaussians, 1 eV wide at half height, and there are no vibrations or excitations of a second electron. Everything is for 528 to 548 eV. The edge is where the cross-section first reaches 0.25 Mb, the mean energy is weighted by it, and a peak is a maximum that stands out by 3% of the highest. An initial-state shift is the depth of r²SCAN's 1s level with no hole, less the mean in the perfect cell. For that, the levels of the half of the atoms that lie furthest from the defect are aligned with the perfect cell's. The O is the hydroxyl's, or at a vacancy the one within 4 Å whose level the vacancy changes most, up or down. It's compared with the O at the same site of the perfect film. A film's spectrum would be the mean over all its O. The initial-state shifts aren't corrected for the charged defect's periodic images or background. In, Ga and Zn count as bonded to O within 2.65, 2.35 and 2.5 Å, and to H within 2.45, 2.2 and 2.25, and H to O within 1.3.", "film's_making": "The film is modelled by 8 cubic, periodic and stoichiometric cells of 180 atoms, with no surface and no hydrogen of their own. A learned potential cooled each from a melt, at 10 K/ps from 1,900 to 700 K, at no pressure. r²SCAN relaxed the cells to zero pressure, though a cube keeps a shear stress of about 1 GPa, and aged them: it put a vacancy (neutral, and +2) or a proton at each O, or a hydride beside each metal atom, relaxed, undid that and relaxed again, and kept any form that was over 0.04 eV lower with no O–O or metal–metal bond. A wider search can still find lower ones. A sputtered or ALD film isn't made so, and its structure may differ.", "known_errors": "At three sites in r²SCAN with a whole hole, a 3×3×3 mesh in place of the four k-points changed the cross-section by 1% on average, and moved the edge and peaks by at most 0.1 eV, though a faint peak can come or go. No larger cell was tried, and no second code has repeated a spectrum.", "lab_check": "Six measured peaks of crystalline β-Ga₂O₃, In₂O₃ and Mg(OH)₂ were compared with our nearest ones. On the scale that we had fixed beforehand, from the highest peaks of ZnO and MgO, r²SCAN's with a whole hole were 1.0 eV off on average, or 30% of the peaks' spacing, which misses our bar of 15%. That matched different peaks of MgO, so after seeing the spectra we set the scale here on ZnO alone. On it the miss is 0.5 eV (15%) with a whole hole in either functional, which is no fresh test. Half a hole does as well on the oxides, but gives no separate first peak in the hydroxide. The heights weren't checked, and we found no measured spectrum of a film like these or of a defect.", "series": "O K edges: added H atoms in amorphous In–Ga oxide (In:Ga = 1:2)", "cell": {"name": "cell 3, site 99", "atoms_with_no_defect": "In24 Ga48 O108", "side_Å": 12.97, "film's_density_g/cm³": 5.82}, "charge": "+1", "hydrogen_is": "a hydroxyl", "atoms_within_4_Å_of_the_defect_or_described_below,_by_their_numbers_in_this_cell,_xyz_in_Å": "H 180: 0.00 0.00 0.00; O 75: 0.04 0.96 -0.14; O 133: -0.52 -1.83 -1.41; Ga 61: 1.27 1.50 -1.57; O 142: 0.60 -1.82 1.77; O 176: -0.90 0.48 2.44; Ga 32: 0.90 -0.16 2.53; Ga 62: -1.01 -0.39 -2.47; In 3: -1.47 1.96 1.16; O 139: 0.61 0.40 -2.92; O 156: 2.77 1.06 -0.56; O 99: -2.13 1.04 -2.02; O 79: 2.47 -1.92 -0.49; Ga 27: 1.17 -2.59 -1.74; O 174: -3.36 0.76 0.52; O 96: 1.63 1.62 2.71; O 153: 0.35 3.14 -1.80; O 151: -2.62 -2.06 1.52; Ga 70: 2.45 -2.37 1.40; O 170: 2.79 -0.80 2.29; Ga 30: -1.52 2.84 -1.86; In 19: -2.33 -2.92 -0.37; Ga 36: 3.67 -0.51 -0.82; Ga 55: -0.80 -2.92 2.33; O 169: -1.95 3.42 -0.22", "O": "atom 75", "is": "a hydroxyl's O", "neighbours_(and_how_many_O_each_metal_has)": "Ga at 1.96 Å (5 O), In at 2.23 Å (6 O); H at 0.971 Å", "from_the_defect_Å": 0.97, "in_the_perfect_film": "Ga at 1.89 Å (5 O), Ga at 1.91 Å (5 O), In at 2.20 Å (6 O)", "moved_from_there_Å": 0.43, "initial-state_shift_in_r²SCAN_eV": 0.53, "of_which_the_change_from_the_perfect_film_eV": 0.92, "absorption_in_the_perfect_film": {"cross-section_in_Mb_at_every_0.5_eV_from_528_eV": {"r²SCAN, whole hole": "0.00 0.00 0.00 0.00 0.00 0.00 0.02 0.06 0.15 0.35 0.71 1.12 1.27 1.06 0.75 0.52 0.49 0.67 0.85 0.83 0.71 0.61 0.62 0.71 0.70 0.60 0.54 0.50 0.46 0.37 0.28 0.28 0.32 0.37 0.40 0.41 0.45 0.50 0.45 0.42 0.43", "r²SCAN, half a hole": "0.00 0.00 0.00 0.00 0.00 0.02 0.05 0.09 0.18 0.33 0.56 0.91 1.19 1.19 0.92 0.60 0.56 0.78 1.00 1.00 0.85 0.73 0.72 0.81 0.79 0.74 0.73 0.72 0.68 0.49 0.35 0.35 0.41 0.44 0.45 0.48 0.55 0.54 0.48 0.47 0.49", "LAK, whole hole": "0.00 0.00 0.00 0.00 0.00 0.00 0.02 0.06 0.15 0.36 0.72 1.13 1.25 1.02 0.74 0.55 0.52 0.65 0.81 0.79 0.66 0.56 0.57 0.65 0.65 0.56 0.52 0.49 0.45 0.38 0.29 0.28 0.33 0.37 0.39 0.41 0.45 0.50 0.45 0.41 0.42"}, "peaks_in_eV_(and_Mb)": {"r²SCAN, whole hole": "533.9 (1.28), 537.2 (0.87), 539.7 (0.73), 546.5 (0.50)", "r²SCAN, half a hole": "534.2 (1.22), 537.2 (1.03), 539.6 (0.82), 546.2 (0.57)", "LAK, whole hole": "533.9 (1.26), 537.2 (0.83), 539.7 (0.66), 546.5 (0.50)"}, "edge_eV": {"r²SCAN, whole hole": 532.3, "r²SCAN, half a hole": 532.26, "LAK, whole hole": 532.27}, "mean_energy_eV": {"r²SCAN, whole hole": 538.83, "r²SCAN, half a hole": 539.11, "LAK, whole hole": 538.82}}, "absorption_with_the_defect": {"cross-section_in_Mb_at_every_0.5_eV_from_528_eV": {"r²SCAN, whole hole": "0.00 0.00 0.00 0.00 0.00 0.00 0.00 0.00 0.00 0.02 0.07 0.18 0.42 0.80 1.27 1.55 1.35 1.12 0.99 0.88 0.78 0.84 0.87 0.71 0.56 0.54 0.52 0.46 0.43 0.44 0.45 0.40 0.33 0.31 0.37 0.44 0.48 0.52 0.52 0.50 0.51", "r²SCAN, half a hole": "0.00 0.00 0.00 0.00 0.00 0.00 0.00 0.00 0.01 0.03 0.07 0.15 0.28 0.43 0.65 0.91 1.02 0.94 0.98 1.09 1.11 1.25 1.26 1.03 0.87 0.78 0.68 0.59 0.55 0.59 0.60 0.54 0.41 0.37 0.41 0.47 0.53 0.58 0.58 0.60 0.58", "LAK, whole hole": "0.00 0.00 0.00 0.00 0.00 0.00 0.00 0.00 0.01 0.03 0.08 0.20 0.45 0.84 1.31 1.55 1.32 1.09 0.96 0.85 0.73 0.74 0.81 0.71 0.55 0.51 0.50 0.45 0.41 0.41 0.45 0.42 0.36 0.31 0.36 0.44 0.47 0.50 0.51 0.49 0.49"}, "peaks_in_eV_(and_Mb)": {"r²SCAN, whole hole": "535.5 (1.55), 538.8 (0.88)", "r²SCAN, half a hole": "535.9 (1.02), 538.7 (1.29), 542.8 (0.61)", "LAK, whole hole": "535.4 (1.55), 539.0 (0.81), 543.0 (0.45)"}, "edge_eV": {"r²SCAN, whole hole": 533.69, "r²SCAN, half a hole": 533.91, "LAK, whole hole": 533.64}, "mean_energy_eV": {"r²SCAN, whole hole": 539.41, "r²SCAN, half a hole": 540.11, "LAK, whole hole": 539.36}}, "change_from_the_perfect_film_eV": {"edge": {"r²SCAN, whole hole": 1.4, "r²SCAN, half a hole": 1.65, "LAK, whole hole": 1.36}, "mean energy": {"r²SCAN, whole hole": 0.58, "r²SCAN, half a hole": 1.0, "LAK, whole hole": 0.55}}, "run_times": ["r²SCAN ground state, with core levels and field gradients, in VASP, 2 runs (180 to 181 atoms): 544 to 1,068 s each on 16 vCPUs (AMD EPYC, Intel Xeon).", "r²SCAN single point with a core hole, and its absorption at that density, in VASP, 2 runs (180 to 181 atoms): 2,507 to 2,557 s each on 16 vCPUs (Intel Xeon).", "r²SCAN single point with half a core hole, and its absorption at that density, in VASP, 2 runs (180 to 181 atoms): 2,035 to 2,382 s each on 16 vCPUs (AMD EPYC, Intel Xeon).", "LAK single point with a core hole, and its absorption at that density, in VASP, 2 runs (180 to 181 atoms): 2,605 to 2,822 s each on 16 vCPUs (AMD EPYC).", "LAK ground state, with core levels and field gradients, in VASP, 2 runs (180 to 181 atoms): 731 to 976 s each on 16 vCPUs (Intel Xeon)."]}